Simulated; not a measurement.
{"material": "amorphous Dy₀.₇Ge₀.₃O₁.₆₅ on 4H-SiC", "family": "amorphous insulators on GaN and silicon carbide", "design": {"channel": "4H-SiC", "host": "Dy", "guest": "Ge", "share": 0.3, "nitrogen": 0}, "what": "one cell of amorphous Dy₀.₇Ge₀.₃O₁.₆₅", "formula": "Dy28Ge12O66", "method": "Quenched from the melt with the learned potential PET-MAD, which also gave the vibrations, and relaxed with its cell in r²SCAN (our DFT code). The gap with vibrations is from one snapshot, so its difference from the gap at rest is noisy. A gap is at Γ. It passes over one filled level for every 20 anions, and up to as many empty ones that are spread over fewer than ten atoms. The optical permittivity is from r²SCAN in VASP.", "check_against_measurements": {"summary": "Barriers for holes were compared with 18 photoemission values from three groups, mostly of simple oxides on GaN. A change of insulator within one group's values was 0.63 eV off, against 1.03 eV for predicting no change, but among the metal oxides alone it was hardly better than predicting no change. Barriers for electrons failed the same check (1.6 eV off, no better than no change), and oxynitrides, the interface's own dipole and the other properties are unchecked.", "properties": {"barrier for holes": {"bar": "missed, with an error in a change of 0.63 eV, where 0.5 was allowed and predicting no change gives 1.03", "least_change_taken_as_resolved": "0.65 eV"}}, "failed": {"barrier for electrons": "an error in a change of 1.63 eV, against a bar of 0.50 and 1.60 for predicting no change"}}, "known_limit": "Against 12 measured cases on GaN and SiC, ten of this method's conduction edges were within about 0.8 eV, as often high as low. MgO's was about 3 eV too low, and that of an oxide of Al and Ti 1.5 eV too high. So a change in the barrier for electrons between insulators was no better than predicting none. Where our DFT code holds a lanthanide's 4f shell in the core, it uses pslibrary's PAW files with an added f projector. That projector was set by agreement with VASP, so a repeat in VASP isn't wholly independent.", "caveats": ["The learned potential treated Dy as Y. DFT has Dy with its 4f shell in the core, so the edges leave out any 4f levels.", "By our own rule, a cell is partly crystallised if its cations' strongest Bragg peak is over half a perfect crystal's. Glassy ones have 0.15 to 0.4 of it, and some lie between.", "The hybrid's gaps of these glasses can miss those of real films by about 2 eV either way. Silica's is 9.9 eV against a measured 8.9 (Afanas'ev and Stesmans, 2000), and MgO's barriers on GaN are 2.3 eV for holes and 0.1 for electrons, against a measured 1.2 and 2.8 (Supardan and colleagues, 2019)."], "quench_ps": 13.8, "partly_crystallised": false, "density_g_cm3": 7.034, "optical_permittivity_zz": 3.505, "gap_ev": {"r2scan": 3.506, "hse06": 4.547, "dielectric_dependent_pbe0": 5.614, "dielectric_dependent_pbe0_with_vibrations": 5.339}, "cations": {"Dy": {"anions_around": 6.286, "median_bond_angstrom": 2.294}, "Ge": {"anions_around": 4.167, "median_bond_angstrom": 1.769}}, "largest_force_left_ev_angstrom": 0.03, "structure_from_learned_potential": {"lattice_angstrom": [[11.633, 0.0, 0.0], [0.0, 11.633, 0.0], [0.0, 0.0, 11.633]], "sites_fractional": [["O", 0.5822, 0.9565, 0.0209], ["O", 0.8777, 0.7045, 0.8968], ["O", 0.715, 0.1099, 0.675], ["O", 0.471, 0.2498, 0.0255], ["O", 0.4199, 0.4509, 0.2129], ["O", 0.098, 0.7242, 0.745], ["Dy", 0.3931, 0.2446, 0.6955], ["Dy", 0.2364, 0.6963, 0.6019], ["Dy", 0.6916, 0.1717, 0.3013], ["Dy", 0.9588, 0.0706, 0.0077], ["Dy", 0.3907, 0.6179, 0.3098], ["Dy", 0.0374, 0.8832, 0.6397], ["Dy", 0.1906, 0.0555, 0.2114], ["O", 0.8483, 0.5792, 0.5767], ["O", 0.8492, 0.4951, 0.3507], ["O", 0.2802, 0.4063, 0.995], ["Dy", 0.2178, 0.4535, 0.8095], ["O", 0.0401, 0.4484, 0.757], ["O", 0.4329, 0.8139, 0.253], ["Dy", 0.2293, 0.4264, 0.1807], ["O", 0.3512, 0.8416, 0.8851], ["O", 0.1224, 0.1576, 0.367], ["Ge", 0.1058, 0.1629, 0.7952], ["Dy", 0.9013, 0.9502, 0.329], ["O", 0.7639, 0.095, 0.9992], ["O", 0.6243, 0.6445, 0.8055], ["O", 0.9056, 0.2708, 0.0406], ["O", 0.4231, 0.6532, 0.6688], ["O", 0.5048, 0.1833, 0.2635], ["Ge", 0.9204, 0.3565, 0.7526], ["Ge", 0.5206, 0.5865, 0.5731], ["Dy", 0.8688, 0.4025, 0.1904], ["O", 0.2734, 0.9778, 0.367], ["Dy", 0.6775, 0.7765, 0.6878], ["O", 0.3571, 0.0487, 0.1134], ["O", 0.8158, 0.7957, 0.3875], ["O", 0.5334, 0.4859, 0.9742], ["O", 0.7974, 0.5452, 0.0992], ["Dy", 0.8828, 0.7067, 0.0856], ["O", 0.46, 0.1124, 0.8037], ["O", 0.8691, 0.8046, 0.6956], ["O", 0.0702, 0.6876, 0.0401], ["Ge", 0.8663, 0.8497, 0.8542], ["Dy", 0.2139, 0.0801, 0.5179], ["O", 0.4755, 0.7, 0.0469], ["Ge", 0.426, 0.3807, 0.9675], ["O", 0.2175, 0.259, 0.7585], ["Dy", 0.4465, 0.3439, 0.3687], ["O", 0.2211, 0.6242, 0.2118], ["O", 0.7341, 0.9908, 0.2224], ["Dy", 0.4439, 0.6628, 0.8697], ["O", 0.2095, 0.8605, 0.12], ["O", 0.3359, 0.7492, 0.4477], ["Ge", 0.0324, 0.2776, 0.3634], ["O", 0.0675, 0.7255, 0.523], ["O", 0.5187, 0.9251, 0.4266], ["O", 0.6119, 0.6974, 0.5242], ["O", 0.9971, 0.9264, 0.8532], ["O", 0.2635, 0.6199, 0.8655], ["O", 0.3095, 0.284, 0.5173], ["Dy", 0.7598, 0.4272, 0.501], ["O", 0.0092, 0.0309, 0.1809], ["O", 0.0706, 0.3541, 0.4908], ["O", 0.5554, 0.9185, 0.68], ["O", 0.7279, 0.9018, 0.8368], ["O", 0.6076, 0.4706, 0.627], ["Dy", 0.867, 0.1298, 0.5677], ["Dy", 0.6376, 0.79, 0.3423], ["Dy", 0.6404, 0.0715, 0.8458], ["Ge", 0.712, 0.923, 0.0876], ["O", 0.1303, 0.1027, 0.9282], ["O", 0.4505, 0.513, 0.4632], ["Dy", 0.9295, 0.6552, 0.4227], ["Ge", 0.134, 0.7379, 0.1698], ["O", 0.0533, 0.3616, 0.239], ["Dy", 0.4151, 0.8729, 0.0705], ["O", 0.4237, 0.3913, 0.812], ["Dy", 0.6098, 0.5932, 0.118], ["O", 0.8619, 0.3169, 0.6191], ["O", 0.5784, 0.6254, 0.2917], ["O", 0.8842, 0.2416, 0.3723], ["Dy", 0.3846, 0.9536, 0.7333], ["Ge", 0.2143, 0.4038, 0.5029], ["O", 0.9808, 0.9907, 0.4921], ["Dy", 0.5852, 0.0516, 0.5503], ["O", 0.8286, 0.4589, 0.8118], ["O", 0.2322, 0.9014, 0.6293], ["O", 0.7468, 0.0547, 0.4429], ["O", 0.7014, 0.7751, 0.1428], ["O", 0.8539, 0.8952, 0.0276], ["O", 0.0807, 0.0886, 0.6657], ["O", 0.3931, 0.0872, 0.5841], ["Ge", 0.3835, 0.8762, 0.3817], ["O", 0.2836, 0.2411, 0.2062], ["O", 0.6233, 0.2926, 0.433], ["O", 0.679, 0.2782, 0.8925], ["Dy", 0.938, 0.6175, 0.733], ["Dy", 0.6443, 0.457, 0.8123], ["Dy", 0.1664, 0.7782, 0.9047], ["O", 0.9628, 0.2229, 0.8118], ["O", 0.231, 0.4981, 0.6177], ["O", 0.0047, 0.7589, 0.2493], ["Ge", 0.7581, 0.2469, 0.016], ["O", 0.2556, 0.4564, 0.3699], ["O", 0.7107, 0.2947, 0.1537], ["Ge", 0.4109, 0.1831, 0.1466]]}, "structure_after_r2scan": {"lattice_angstrom": [[11.442, 0.246, 0.425], [0.246, 11.607, -0.108], [0.425, -0.108, 11.536]], "sites_fractional": [["O", 0.5828, 0.972, 0.055], ["O", 0.873, 0.7175, 0.9133], ["O", 0.7333, 0.0757, 0.6941], ["O", 0.4806, 0.227, 0.9917], ["O", 0.42, 0.4603, 0.2011], ["O", 0.1203, 0.6464, 0.7719], ["Dy", 0.3942, 0.2277, 0.6421], ["Dy", 0.243, 0.6817, 0.6076], ["Dy", 0.6821, 0.2019, 0.3275], ["Dy", 0.9534, 0.0745, 0.0035], ["Dy", 0.3861, 0.6204, 0.3169], ["Dy", 0.0421, 0.8895, 0.6539], ["Dy", 0.1857, 0.0525, 0.1931], ["O", 0.8685, 0.5925, 0.5909], ["O", 0.8734, 0.5416, 0.3462], ["O", 0.2835, 0.3844, 0.9747], ["Dy", 0.2203, 0.468, 0.8013], ["O", 0.0379, 0.4309, 0.7866], ["O", 0.4331, 0.8077, 0.2588], ["Dy", 0.2357, 0.4418, 0.1583], ["O", 0.3802, 0.834, 0.8899], ["O", 0.0913, 0.167, 0.3423], ["Ge", 0.1171, 0.1647, 0.7979], ["Dy", 0.8902, 0.9663, 0.3407], ["O", 0.7505, 0.1094, 0.0144], ["O", 0.6449, 0.6199, 0.7669], ["O", 0.898, 0.2794, 0.0441], ["O", 0.4207, 0.6031, 0.6728], ["O", 0.5171, 0.1939, 0.2356], ["Ge", 0.9134, 0.3509, 0.7894], ["Ge", 0.5255, 0.5529, 0.5611], ["Dy", 0.866, 0.4297, 0.184], ["O", 0.2678, 0.9846, 0.3541], ["Dy", 0.7014, 0.7598, 0.6565], ["O", 0.3593, 0.0476, 0.097], ["O", 0.7966, 0.8225, 0.4469], ["O", 0.5283, 0.4689, 0.9432], ["O", 0.7867, 0.5714, 0.106], ["Dy", 0.8734, 0.7298, 0.1006], ["O", 0.4915, 0.0995, 0.7404], ["O", 0.8838, 0.7958, 0.7057], ["O", 0.0672, 0.7032, 0.0488], ["Ge", 0.8468, 0.8574, 0.8592], ["Dy", 0.1811, 0.0943, 0.496], ["O", 0.5196, 0.6931, 0.0413], ["Ge", 0.4301, 0.3569, 0.928], ["O", 0.2218, 0.2616, 0.7528], ["Dy", 0.4109, 0.3287, 0.3516], ["O", 0.2193, 0.6352, 0.2176], ["O", 0.7536, 0.056, 0.2325], ["Dy", 0.4739, 0.6575, 0.8672], ["O", 0.2193, 0.8627, 0.1211], ["O", 0.3508, 0.7697, 0.469], ["Ge", 0.0154, 0.2969, 0.3353], ["O", 0.086, 0.741, 0.5328], ["O", 0.5253, 0.9422, 0.4109], ["O", 0.62, 0.6601, 0.5141], ["O", 0.9706, 0.9454, 0.8425], ["O", 0.2948, 0.6079, 0.903], ["O", 0.268, 0.2704, 0.4933], ["Dy", 0.8136, 0.449, 0.5021], ["O", 0.0044, 0.0246, 0.1726], ["O", 0.034, 0.367, 0.4741], ["O", 0.5526, 0.8792, 0.6435], ["O", 0.7009, 0.8911, 0.8354], ["O", 0.6301, 0.4391, 0.5861], ["Dy", 0.8796, 0.1339, 0.606], ["Dy", 0.6309, 0.7743, 0.3571], ["Dy", 0.6324, 0.0758, 0.8617], ["Ge", 0.716, 0.9665, 0.1167], ["O", 0.1364, 0.0978, 0.928], ["O", 0.4403, 0.4944, 0.455], ["Dy", 0.9399, 0.6918, 0.4371], ["Ge", 0.1318, 0.7508, 0.174], ["O", 0.0553, 0.3776, 0.2139], ["Dy", 0.431, 0.8614, 0.0752], ["O", 0.443, 0.3577, 0.7751], ["Dy", 0.5955, 0.5396, 0.1146], ["O", 0.8483, 0.3259, 0.6538], ["O", 0.5737, 0.6182, 0.2823], ["O", 0.858, 0.3007, 0.3459], ["Dy", 0.388, 0.9369, 0.724], ["Ge", 0.183, 0.4026, 0.4905], ["O", 0.9967, 0.9978, 0.4977], ["Dy", 0.6013, 0.0434, 0.5604], ["O", 0.8206, 0.4629, 0.8487], ["O", 0.2195, 0.8446, 0.7143], ["O", 0.77, 0.0974, 0.4584], ["O", 0.7348, 0.8381, 0.206], ["O", 0.841, 0.9114, 0.0247], ["O", 0.0856, 0.0865, 0.6709], ["O", 0.3373, 0.0547, 0.5852], ["Ge", 0.3868, 0.8914, 0.3847], ["O", 0.2955, 0.2523, 0.2001], ["O", 0.531, 0.2181, 0.4773], ["O", 0.6947, 0.2737, 0.8846], ["Dy", 0.9366, 0.6073, 0.7651], ["Dy", 0.6516, 0.4314, 0.7766], ["Dy", 0.1919, 0.7636, 0.8984], ["O", 0.9588, 0.208, 0.8196], ["O", 0.2086, 0.4883, 0.6062], ["O", 0.0016, 0.7849, 0.2663], ["Ge", 0.749, 0.2626, 0.023], ["O", 0.2403, 0.4532, 0.3589], ["O", 0.6913, 0.3418, 0.1513], ["Ge", 0.4202, 0.177, 0.1277]]}, "run_times": ["r²SCAN and HSE06 on the channel's crystal in our DFT code (8 atoms): 8 s on 16 vCPUs (Intel Xeon).", "melt, quench and vibrations of the glass with PET-MAD, 6 runs (106 atoms): 1,355 to 1,672 s each on 4 vCPUs (Intel Xeon).", "r²SCAN relaxation of the glass in our DFT code, 6 runs (106 atoms): 428 to 1,085 s each on 16 vCPUs (Intel Xeon).", "levels of the glass in our DFT code, once with HSE06 and twice with dielectric-dependent PBE0, 6 runs (106 atoms): 385 to 547 s each on 16 vCPUs (Intel Xeon).", "melt and quench of the insulator on the channel with PET-MAD, 10 runs (278 atoms): 793 to 1,710 s each on 16 vCPUs (AMD EPYC, Intel Xeon).", "r²SCAN relaxation of the stack in our DFT code, 10 runs (374 atoms): 296 to 803 s each on 16 vCPUs (Intel Xeon)."]}